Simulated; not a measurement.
{"formula": "SnO2", "space_group": "P4_2/mnm", "property": "relaxed structure and ground state", "method": {"name": "optB86b-vdW", "program": "VASP 6.6.1", "in_general": "The crystal is relaxed with density functional theory in VASP, a plane-wave PAW code, using optB86b-vdW, a nonlocal van der Waals functional, with spin. DFT starts from a learned potential's guess (PET-MAD or PET-OMat) where that lies near the starting structure, and from the starting structure too where the guess goes far. A few collinear magnetic orders are tried wherever a moment survives, and the relaxation keeps the starting symmetry unless such an order lowers it. All this is at 0 K, for perfectly ordered crystals, without zero-point energy, spin–orbit coupling or a Hubbard U. VASP gives the energies, forces and stresses, and our own optimiser moves the atoms and the cell, with the stress corrected for the finite cutoff."}, "structure": {"cell": {"a": 4.787, "c": 3.229}, "sites": [["Sn", "2a", 0, 0, 0], ["O", "4f", 0.3062, 0.3062, 0]], "relaxed_in": "optB86b-vdW", "starting_structure": "a measured one from the Crystallography Open Database", "before_relaxation": {"space_group": "P4_2/mnm", "cell": {"a": 4.737, "c": 3.186}, "sites": [["Sn", "2a", 0, 0, 0], ["O", "4f", 0.3056, 0.3056, 0]]}}, "values": {"volume_Å3_per_atom": 12.33, "density_g_per_cm3": 6.77, "formation_energy_eV_per_atom": -1.806, "band_gap_eV": 0.86, "least_direct_gap_eV": 0.86, "magnetic_order": "none"}, "measured": ["Measured at an unlisted temperature: a = 4.737 Å and c = 3.186 Å (Bolzan et al., Acta Crystallographica B, 1997; COD 2101853). The relaxed volume is 3.5% larger. In the measured cell, the relaxed fractional coordinates put every atom within 0.01 Å of its measured place."], "notes_on_the_results": {"notes": ["Relaxed SnO₂: space group P4_2/mnm, 6 atoms in the primitive cell, 12.33 Å³ per atom, 6.77 g/cm³", "Neighbours: Sn has 6 O (2 at 2.07 and 4 at 2.08 Å) [SnO₆ octahedron, angles 78 to 102°]. O has 3 Sn (1 at 2.07 and 2 at 2.08 Å). The shortest Sn–Sn distance is 3.23 Å.", "Formation energy: −1.806 eV per atom, from white Sn (space group I4_1/amd; optB86b-vdW puts this form 23 meV per atom lower than grey Sn) and O₂ molecules.", "Magnetism: no moments survive from a start with parallel spins.", "Band gap (optB86b-vdW): 0.86 eV, direct, at Γ."]}, "run_times": {"this_calculation": ["VASP, optB86b-vdW single point, 2 runs (6 atoms): 23 s (72 k-points, spin-polarised, light settings) and 38 s (250 k-points) on 16 vCPUs (AMD EPYC).", "The learned potential PET-OMat, finite-difference Hessian to precondition DFT's relaxation (6 atoms): 9 s on 4 vCPUs (AMD EPYC).", "VASP, optB86b-vdW relaxation (6 atoms, 175 k-points, 3 steps): 61 s on 16 vCPUs (AMD EPYC).", "VASP, optB86b-vdW single point with band energies (6 atoms, 250 k-points, bands at 166 k-points): 45 s on 16 vCPUs (AMD EPYC).", "Together these used 45 vCPU-minutes."]}}